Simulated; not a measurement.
{"film": "CoSi2", "face": "CoSi₂(111)", "precursor": "Co(iPr-dad)2", "co_reactants": ["Si2Cl6", "H2"], "abbreviations": {"iPr-dad": "1,4-diisopropyl-1,4-diazabutadiene, C8H16N2"}, "about": "A calculated cycle of thermal atomic layer deposition (ALD), in growth on one face of the film itself, so it says nothing of nucleation on another material. Its values are calculated, and use a measurement only where they say so. The precursor and the process may never have been tried, and volatility wasn't calculated. * marks an adsorbed species, (g) a gas and (s) a solid. Formulas show which atoms are joined, and no multiple bonds.", "caveat": "In rev-vdW-DF2's tests of this slab with Cl, CO and an adatom, a finer k-mesh than the energies' moved an energy of adsorption by up to 0.02 eV (1.6%), a wider cell (where the site was the same) by 0.01 eV (1.2%), and more held layers by 0.09 eV (7.5%), where the percentages are of those energies' mean size.", "series": ["Thermal ALD on CoSi₂(111) with Si2Cl6 and then H2, in which the metal's precursor changes", "Thermal ALD on CoSi₂(111) from Co(iPr-dad)2, in which the co-reactant changes", "Thermal ALD from Co(iPr-dad)2 and Si2Cl6 and then H2, in which the film or its face changes"], "conditions": "Co(iPr-dad)2 at 10 Pa for 2 s, then Si2Cl6 at 100 Pa for 10 s, then H2 at 100 Pa for 10 s, each followed by 5 s in vacuum.", "method": {"slab": "The slab was cut from the crystal at rev-vdW-DF2's lattice (a = 5.349 Å), and is 10.7 Å thick, with its lowest 50% of atoms held and Si outermost. In rev-vdW-DF2 it had the lowest surface energy of 18 endings of 9 low-index faces that aren't polar, each in its smallest cell, at chemical potentials midway between those of the film's equilibria with its two neighbouring solids.", "dft": "Plane-wave PAW DFT in our DFT code. Each adsorbed fragment and each step was calculated alone on a slab about 11 to 14 Å wide. Learned potentials proposed poses and paths, and rev-vdW-DF2 gave the structures and the adsorbates' harmonic vibrations. r²SCAN+rVV10, optB88-vdW and RPBE are single points on those. optB88-vdW is close kin to rev-vdW-DF2, so their agreement shows little. RPBE has no dispersion, and can leave a molecule unbound on those structures, which acts as a false barrier to its landing, so its kinetics means little for bulky precursors.", "network": "The steps were listed by rule: the loss of each ligand, the scissions of small fragments, chosen transfers of H and of ligands, and the ways to volatile products. A step outside that list may be faster. A metal complex or silane that any of our cycles doses is taken only in the pose in which it lands, even where a step makes it on the face. Some have a form that is lower by 0.2 to about 2 eV, so such a step can be far too slow. A larger ligand breaks down only by the one or two routes that a rough search with the learned potential PET-MAD found easiest, and takes H in one order. That choice matters: for one Ru precursor, adding other cycles' carbon fragments cut the growth 7 to 600 times, and the precursor's own deposition thousands of times.", "rates": "Harmonic transition-state theory, on the adsorbates' own modes less a saddle's lowest, with those under 50 cm⁻¹ raised to that, and ideal gases with their full entropy. There's no tunnelling, and equivalent paths count once. Diffusion and a molecule's landing in its adsorbed state are assumed to have no barrier. An atom joins or leaves a solid, with no barrier, as a bare adatom. On a flat face a lone one usually lies well above the solid, so the last ligand may leave more easily at a real step or island. A metal atom can also do so with one of the face's O, as at a kink, and in a further run with one halogen. Either can give etching, which may or may not be real. Where DFT's layers of a compound film's own elements, or of Al or Zn, gather into islands, atoms also pass straight between those and the solids, which can speed etching as well as growth, though a step's values are a lone adatom's. Other atoms first have to leave theirs.", "simulation": "Our own mean-field rate equations, with 15 sites a nm² and nothing fitted to measurements, ran from the clean face for up to 100 cycles. Residues can go on building up for thousands, so even a growth that isn't marked as still changing may later fall, or stop. By-products never return, one with a metal, Si or B but no C or H leaves no faster than its vapour pressure in that functional allows (where it isn't also a reactant, and the calculated solids and 100 Pa of O2 can make it up; RPBE's is often many powers of ten above the others', and can give false etching), and the face keeps its structure. In a cycle, residues stay on top and block the face, and a solid that their chemical potentials favour is only noted. The precursor was also run by itself, on the steps that all its cycles on this face share, and once more with its metal's carbides, nitrides, oxides and phosphides free to grow and one atomic layer of the film within reach. Any carbon of its own can also become graphite, with no barrier, in a third such run, and in no other. In those three its own O, and its N except on a nitride, are crowded as its other fragments are. No other solid has a surface of its own, so the model can miss the growth of an oxide that ends a real window. The cycles ended sooner only where they repeated exactly, or were very slow to integrate. Any others are marked as still changing if their deposit varied by over 5% plus 0.005 atoms a nm² in the last 30, unless they swing. A swing's mean can depend on the time steps. The metal and each calculated compound of the film's two elements can grow, with no barrier to nucleation or to mixing, though a bare metal atom reaches a compound only through its pure solid, and one atomic layer of the earlier film can react in each cycle, or in the whole of a reactant's run by itself. Many windows rest on that depth. Si or B that nothing takes up stays adsorbed, so its dose limits itself by assumption. Bare foreign adatoms that are under 1e-20 a site name no solid, unless the face also holds islands of them, or bare carbon chains.", "crowding": "A fragment's binding weakens as in DFT's layers of it, or of one with the same two or more atoms other than H, and steeply beyond the densest, which a small cell can make too sharp for a large ligand. Any other, and NH3, is raised by the layer's spreading pressure times its van der Waals footprint, and if it's volatile by at most its binding. Any attraction in DFT's layers is left out, unless single atoms gather into islands. A gas with a calculated vapour pressure counts as volatile above 1e-4 Pa, a sharp switch that can itself start or stop the growth. Only this cycle's own layers lend their curves, so another cycle on this face may crowd the same fragment differently. A molecule that may lie on top of the layer takes almost no room, so one that evaporates slowly can pile up past a layer. A metal complex's saddle is raised as its reactants are, and any other by the mean of its two sides. There are no hydrogen bonds between unlike species, so NH3 and H2O are hindered too much. In 5678 of our rev-vdW-DF2 calculations of a fragment or a saddle in a layer of another, made after this rule was chosen, the mean rise was 0.52 eV, and 0.80 eV by this rule, whose mean error was 0.50 eV (77% of the rises' mean size). 40% of those layers were of O, CO, Cl or F, and 75% on pure metals. A full layer can jam, since a step's products need their whole size in it, which can give a false lack of growth. Growth can be very sensitive to those sizes: making one residue 7% smaller cut one cycle's a hundredfold, and giving fragments that differ only in H their own sizes, in place of one, moved some onsets by over 200 K, in several functionals alike. The model also assumes that H crowds only H, that bare metal atoms crowd only each other, that a co-reactant's own O, N, halogen, Si, B, Al or Zn species crowd only each other (but for O beside a halide or oxide precursor), and that all the rest crowd each other. In DFT's layers those groups do crowd each other. The assumption stands in for a real layer's defects and for reactions on top of it, so the groups' amounts can add up to more than a real face holds. One further run has a single group. Where a layer was calculated in two cells, and its lone fragment binds more strongly in the wider one than in the narrower, that gain is left out, as is any smaller repulsion."}, "checks_against_measurements": ["This model missed our pass mark against published processes (70% of each outcome right, and temperatures within 50 K, better than guessing their median and 75% in order). So did an earlier version, whose cases guided its changes. It ran at its own doses, on flat faces, and is fitted to no case, but wasn't built blind to any. Growth counted, self-limited or not, at any temperature that the paper tried, unless one foreign solid stayed favoured. The figures are rev-vdW-DF2's. Its new cases are too few for a pass. Of 6 processes that grew the metal, it grew it in 3, but all of those are just old cases with one more dose. In 6 that grew an oxide or a nitride, it grew no metal, but nothing else either. For 7 precursors, its temperatures of decomposition were a mean 219 K from the published ones (42% of the absolute temperature; +162 K with its sign), or 120 K (23%; +40 K) if their carbon can become graphite, against 85 K for guessing their median. Many of the published ones are only upper bounds, and one is disputed. On the old cases, which are no test of the changes, it grew the metal in 19 of the 24 that did (RPBE in 4, and rev-vdW-DF2 in 2 if every adsorbate crowds every other), and wrongly in 3 of the 11 that didn't. It was off by 78 K (16%; +58 K) in 18 lowest reported temperatures of growth, against 47 K for guessing, and by 267 K (50%; +255 K) in 8 of decomposition, or 126 K (24%; +37 K) with graphite, against 86 K. Temperatures outside 50 to 650 °C count as those ends, and without graphite 9 of the 15 precursors didn't decompose below 650 °C. Most of the processes that grew the metal burn the ligands of Ru, Rh or Ir, and none confirms the model's growth from a chloride, or of a silicide or an aluminide.", "Against the tabulated enthalpies of 26 whole reactions of 12 precursors (halides, carbonyls and RuO₄), for each molecule of precursor, the mean absolute error was 1.57 eV (47% of the mean size) in rev-vdW-DF2, 1.59 (47%) in r²SCAN+rVV10, 1.94 (57%) in optB88-vdW and 1.76 (52%) in RPBE. Every one was too far uphill in every method, so the methods' spread doesn't show this error. VASP repeated three of them in all but RPBE, and was a further 0.05 to 0.36 eV uphill (2% to 13% of the error). In rev-vdW-DF2, 93 differences between them of over 0.3 eV (5.1 on average) were 15% off, and 95% had the right sign. So rev-vdW-DF2 missed our pass mark (0.5 eV and 15%). For 3 that burn two precursors' ligands, the mean absolute error was 5.53 eV (8.9% of the mean size) in rev-vdW-DF2, 4.46 (7.1%) in r²SCAN+rVV10, 5.67 (9.1%) in optB88-vdW and 4.88 (7.8%) in RPBE. So rev-vdW-DF2 missed our pass mark (the same).", "Against 15 barriers of small molecules on Ru, Rh, Ir and NiAl, derived from measurements (three are those of functionals that match molecular beams, one of them RPBE), the mean absolute error was 0.41 eV (46% of the mean size) in rev-vdW-DF2, 0.50 (55%) in r²SCAN+rVV10, 0.35 (39%) in optB88-vdW and 0.16 (18%) in RPBE. On average rev-vdW-DF2 put the 7 from the gas 0.56 eV (77%) too low, the 5 splittings on the surface 0.29 eV (31%) too low and the 3 recombinations 0.28 eV (22%) too high. In rev-vdW-DF2, 29 differences between them of over 0.2 eV (0.87 on average) were 58% off, and 86% had the right sign. So rev-vdW-DF2 missed our pass mark (0.2 eV and 25%, with differences under 50% off and 85% right in sign). RPBE met it. Trends between faces are barely tested. No measured case had a halogen, a precursor or a large ligand, or was on Mo or a silicide.", "Against 9 binding energies of H, O and small molecules on Ru, Rh and Ir, derived from measurements, the mean absolute error was 0.33 eV (29% of the mean size) in rev-vdW-DF2, 0.49 (43%) in r²SCAN+rVV10, 0.33 (29%) in optB88-vdW and 0.29 (25%) in RPBE. In rev-vdW-DF2, all of them were too strong. RPBE's error is mostly that of NH₃ and two alkanes, which it binds too weakly or not at all. In rev-vdW-DF2, 7 differences between them of over 0.2 eV (0.61 on average) were 25% off, and 100% had the right sign. So rev-vdW-DF2 missed our pass mark (0.2 eV and 25%, with differences under 50% off and 85% right in sign). Trends between faces are barely tested. No measured case had a halogen, a precursor or a large ligand, or was on Mo or a compound."], "this_network": {"fragments": 101, "steps": {"with a saddle": 134, "with an estimated top": 2, "dropped, since a fragment of theirs falls apart by itself": 1, "left out for want of a value": 1}, "layers": 18, "left_out": ["Co(CH3CH(CH3)NCHCNCH(CH3)CH3)* → Co* + CH3CH(CH3)NCHCNCH(CH3)CH3*"]}, "how_steps_are_given": "Each functional's list is the reaction energy and the barrier (electronic, in eV), and log10 of the rate constant per second at 200, 300 and 400 °C. All are for the bare face, and count from reactants that lie apart, so crowding changes them. A rate is the constant times each reactant's coverage, and a landing's is for one site at its dose's pressure. The bonds and the prefactor are rev-vdW-DF2's, and the prefactor goes with the electronic barrier at 300 °C. The lists of fastest steps rank only scissions, chosen transfers and desorption, and not additions or most other reverse steps, which may be faster.", "cycle": {"simulation": "rev-vdW-DF2's at 475 °C", "outcome": "self-limited growth, off the film's composition, with solid C favoured", "its last cycle's balance for each Co atom, to two figures, without traces but with side reactions, which an endless supply of gas can make huge": "Co(iPr-dad)2(g) + 1.3 Si2Cl6(g) → CoSi(s) + 0.37 CH3CCH(g) + 1.7 SiCl2(g) + 2 CH3CN(g) + 0.81 C2H4(g) + 4.5 C2H2(g) + 0.12 HCN(g) + 0.77 H2(g) + 0.056 CH3(g) + 4.7 HCl(g) + 1.9 NH3(g)", "route": "One closed route along that cycle's net flows, for one unit of CoSi. Others run beside it, so its net reaction needn't be the balance. On balance this route takes up no H2.", "net": {"reaction": "Co(iPr-dad)2(g) + 3/2 Si2Cl6(g) → CoSi(s) + 2 SiCl2(g) + 2 CH3CN(g) + 3/2 C2H4(g) + 9/2 C2H2(g) + 5 HCl(g) + 2 NH3(g)", "electronic energy, and free energy at 200, 300 and 400 °C with each gas at 1 bar, in eV": {"rev-vdW-DF2": [19.91, 7.42, 5.13, 2.84], "r²SCAN+rVV10": [22.18, 9.69, 7.39, 5.11], "optB88-vdW": [20.09, 7.6, 5.31, 3.02], "RPBE": [16.15, 3.66, 1.37, -0.92]}, "agreement": "The functionals agree on the sign at 300 °C, where they differ by up to 6.02 eV, or 125% of its mean size.", "by_other_methods": {"about": "Enthalpy at 298 K, partly from measurement. The gases and the solid's free atoms are in each method, in Gaussians, with rev-vdW-DF2's vibrations. The atoms condense by their elements' measured enthalpies of sublimation (CRC Handbook, 2000), and a compound forms from its elements in rev-vdW-DF2. It has no spin–orbit coupling, whose lowering of a heavy atom would put deposition further downhill. No rate or simulation uses it. Against the tabulated enthalpies of 12 reductions of gaseous halides and oxides by H₂, the mean absolute error was 0.46 eV (20% of the mean size) in ωB97M-V, 0.55 (23%) in ωB97M(2) and 0.35 (15%) in CCSD(T). So ωB97M-V missed our pass mark (0.5 eV and 15%). On the 26 reactions by which the slabs' methods were checked, the mean absolute error was 0.72 eV (21% of the mean size) in ωB97M-V, 0.85 (25%) in ωB97M(2) and 0.32 (9.4%) in CCSD(T). On the 3 that burn ligands, the mean absolute error was 1.68 eV (2.7% of the mean size) in ωB97M-V, 1.68 (2.7%) in ωB97M(2) and 0.32 (2.1%) in CCSD(T) (on the 1 that gave a value). No scored case had Rh or Ir. The double hybrid ωB97M(2) can break down on Ni and Co complexes: it gives 4.0 eV for Ni(CO)4 → Ni + 4 CO, over twice CCSD(T)'s 1.9. No scored case had Co.", "enthalpy_at_25_°C_eV": {"ωB97M-V": 17.92, "ωB97M(2)": 18.06}}}, "doses": [{"dose": "Co(iPr-dad)2", "sum": "Co(iPr-dad)2(g) → Co(CH3CH(CH3)NCHCNCH(CH3)CH3)* + CH3CN(g) + 1/2 C2H4(g) + 5/2 C2H2(g) + 7/2 H2(g) + N*", "steps": [{"step": "Co(iPr-dad)2(g) → Co(iPr-dad)2*", "rev-vdW-DF2": [-1.5, 0.0, 3.6, 3.6, 3.6], "r²SCAN+rVV10": [-1.44, 0.0, 3.6, 3.6, 3.6], "optB88-vdW": [-1.7, 0.0, 3.6, 3.6, 3.6], "RPBE": [0.4, 0.4, -9.0, -8.0, -7.3]}, {"step": "Co(iPr-dad)2* → Co(iPr-dad)* + iPr-dad*", "note": "Its top is the highest of several saddles.", "rev-vdW-DF2": [-3.36, 0.62, 7.5, 8.6, 9.3], "r²SCAN+rVV10": [-3.72, 0.35, 10.3, 10.9, 11.3], "optB88-vdW": [-3.02, 0.59, 7.8, 8.8, 9.6], "RPBE": [-2.01, 0.52, 8.5, 9.4, 10.1], "bonds_at_the_saddle": "Co–N 2.94 Å", "log10_prefactor": 14.0}, {"step": "Co(iPr-dad)* → Co(CH3CH(CH3)NCHCNCH(CH3)CH3)* + H*", "rev-vdW-DF2": [-0.28, 1.0, 4.3, 5.9, 7.0], "r²SCAN+rVV10": [-0.48, 0.89, 5.4, 6.8, 7.8], "optB88-vdW": [-0.11, 1.17, 2.4, 4.4, 5.7], "RPBE": [-0.34, 0.99, 4.4, 6.0, 7.1], "bonds_at_the_saddle": "C–H 1.52 Å", "log10_prefactor": 14.7}, {"step": "iPr-dad* → CH3CH(CH3)NCHCNCH(CH3)CH3* + H*", "rev-vdW-DF2": [-0.13, 0.59, 9.5, 10.3, 10.9], "r²SCAN+rVV10": [-0.17, 0.65, 8.8, 9.7, 10.4], "optB88-vdW": [-0.1, 0.62, 9.1, 10.0, 10.6], "RPBE": [-0.49, 0.21, 13.0, 13.1, 13.1], "bonds_at_the_saddle": "C–H 1.57 Å", "log10_prefactor": 15.5}, {"step": "CH3CH(CH3)NCHCNCH(CH3)CH3* → CH3CH(CH3)NCHC* + CH3CH(CH3)N*", "rev-vdW-DF2": [0.5, 1.16, 1.2, 3.2, 4.7], "r²SCAN+rVV10": [0.54, 1.31, -0.4, 2.0, 3.6], "optB88-vdW": [0.47, 1.13, 1.5, 3.5, 4.9], "RPBE": [0.42, 1.2, 0.7, 2.9, 4.4], "bonds_at_the_saddle": "N–C 2.16 Å", "log10_prefactor": 13.4}, {"step": "CH3CH(CH3)NCHC* → CH3C(CH3)NCHC* + H*", "rev-vdW-DF2": [0.41, 1.24, 1.4, 3.3, 4.7], "r²SCAN+rVV10": [0.36, 1.25, 1.2, 3.2, 4.6], "optB88-vdW": [0.46, 1.32, 0.4, 2.6, 4.1], "RPBE": [0.38, 1.47, -1.2, 1.2, 3.0], "bonds_at_the_saddle": "C–H 1.57 Å", "log10_prefactor": 14.2}, {"step": "CH3C(CH3)NCHC* → CH3C(CH2)NCHC* + H*", "rev-vdW-DF2": [0.25, 0.8, 5.9, 7.1, 7.9], "r²SCAN+rVV10": [0.01, 0.78, 6.0, 7.2, 8.0], "optB88-vdW": [0.37, 0.85, 5.3, 6.6, 7.5], "RPBE": [0.56, 0.94, 4.3, 5.8, 6.8], "bonds_at_the_saddle": "C–H 1.59 Å", "log10_prefactor": 14.1}, {"step": "CH3C(CH2)NCHC* → CH3C(CH)NCHC* + H*", "rev-vdW-DF2": [-0.42, 0.23, 11.7, 11.9, 12.1], "r²SCAN+rVV10": [-0.43, 0.24, 11.5, 11.8, 12.0], "optB88-vdW": [-0.42, 0.25, 11.4, 11.7, 12.0], "RPBE": [-0.44, 0.24, 11.5, 11.8, 12.1], "bonds_at_the_saddle": "C–H 1.67 Å", "log10_prefactor": 13.9}, {"step": "CH3C(CH)NCHC* → CH3C(CH)N* + CHC*", "rev-vdW-DF2": [0.23, 1.45, -0.5, 2.1, 3.9], "r²SCAN+rVV10": [0.05, 1.47, -0.8, 1.9, 3.8], "optB88-vdW": [0.22, 1.35, 0.5, 3.0, 4.7], "RPBE": [0.27, 1.32, 0.8, 3.2, 4.9], "bonds_at_the_saddle": "C–N 2.53 Å", "log10_prefactor": 14.8}, {"step": "CH3CH(CH3)N* → CH3C(CH3)N* + H*", "rev-vdW-DF2": [-0.53, 0.48, 9.1, 9.7, 10.2], "r²SCAN+rVV10": [-0.72, 0.43, 9.5, 10.1, 10.5], "optB88-vdW": [-0.49, 0.52, 8.6, 9.4, 9.9], "RPBE": [-0.58, 0.59, 7.8, 8.7, 9.3], "bonds_at_the_saddle": "C–H 1.53 Å", "log10_prefactor": 13.9}, {"step": "CH3C(CH3)N* → CH3C(CH2)N* + H*", "rev-vdW-DF2": [-0.02, 1.45, -1.8, 0.6, 2.4], "r²SCAN+rVV10": [-0.17, 1.44, -1.6, 0.8, 2.5], "optB88-vdW": [0.05, 1.54, -2.7, -0.2, 1.7], "RPBE": [0.2, 1.67, -4.1, -1.3, 0.7], "bonds_at_the_saddle": "C–H 1.62 Å", "log10_prefactor": 13.4}, {"step": "CH3C(CH2)N* → CH3CN* + CH2*", "rev-vdW-DF2": [0.79, 1.59, -3.4, -0.5, 1.5], "r²SCAN+rVV10": [0.73, 1.54, -2.8, 0.0, 1.9], "optB88-vdW": [0.82, 1.67, -4.2, -1.2, 1.0], "RPBE": [0.84, 1.7, -4.5, -1.4, 0.7], "bonds_at_the_saddle": "C–C 2.05 Å", "log10_prefactor": 13.5}, {"step": "CH3C(CH)N* → CH2C(CH)N* + H*", "rev-vdW-DF2": [0.36, 1.16, 1.7, 3.6, 4.9], "r²SCAN+rVV10": [0.3, 1.18, 1.5, 3.4, 4.7], "optB88-vdW": [0.44, 1.23, 0.9, 2.9, 4.3], "RPBE": [0.53, 1.32, 0.1, 2.2, 3.7], "bonds_at_the_saddle": "C–H 1.73 Å", "log10_prefactor": 13.8}, {"step": "CH2C(CH)N* → CHC(CH)N* + H*", "rev-vdW-DF2": [0.56, 1.05, 3.7, 5.4, 6.6], "r²SCAN+rVV10": [0.43, 0.95, 4.7, 6.2, 7.3], "optB88-vdW": [0.64, 1.17, 2.4, 4.3, 5.7], "RPBE": [0.63, 1.15, 2.6, 4.5, 5.8], "bonds_at_the_saddle": "C–H 1.75 Å", "log10_prefactor": 14.6}, {"step": "CHC(CH)N* → CHCCH* + N*", "rev-vdW-DF2": [1.11, 1.75, -4.5, -1.3, 1.0], "r²SCAN+rVV10": [0.98, 1.79, -4.9, -1.7, 0.7], "optB88-vdW": [1.02, 1.62, -3.1, -0.2, 1.9], "RPBE": [1.17, 1.82, -5.3, -1.9, 0.4], "bonds_at_the_saddle": "C–N 2.06 Å", "log10_prefactor": 14.1}, {"step": "CHCCH* → CHC* + CH*", "rev-vdW-DF2": [0.91, 1.33, -0.8, 1.6, 3.3], "r²SCAN+rVV10": [0.89, 1.49, -2.5, 0.2, 2.1], "optB88-vdW": [0.95, 1.32, -0.7, 1.6, 3.3], "RPBE": [1.02, 1.36, -1.1, 1.3, 3.0], "bonds_at_the_saddle": "C–C 2.43 Å", "log10_prefactor": 13.3}, {"step": "CH3CN* → CH3CN(g)", "rev-vdW-DF2": [1.25, 1.25, 4.6, 6.8, 8.3], "r²SCAN+rVV10": [1.5, 1.5, 1.8, 4.5, 6.4], "optB88-vdW": [1.18, 1.18, 5.3, 7.3, 8.8], "RPBE": [0.4, 0.4, 13.0, 13.1, 13.1], "log10_prefactor": 17.7}, {"step": "CHC* + H* → C2H2*", "times": "2", "rev-vdW-DF2": [-0.89, 0.84, 4.1, 5.7, 6.7], "r²SCAN+rVV10": [-0.87, 0.99, 2.5, 4.3, 5.6], "optB88-vdW": [-0.92, 0.82, 4.3, 5.8, 6.9], "RPBE": [-0.88, 0.91, 3.4, 5.0, 6.2], "bonds_at_the_saddle": "C–H 1.81 Å", "log10_prefactor": 13.0}, {"step": "2 CH2* → C2H4*", "times": "1/2", "rev-vdW-DF2": [0.01, 0.72, 4.9, 6.3, 7.2], "r²SCAN+rVV10": [0.01, 0.73, 4.8, 6.1, 7.1], "optB88-vdW": [0.08, 0.73, 4.7, 6.1, 7.1], "RPBE": [-0.03, 0.72, 4.8, 6.2, 7.2], "bonds_at_the_saddle": "C–C 2.18 Å", "log10_prefactor": 12.5}, {"step": "C2H4* → C2H4(g)", "times": "1/2", "rev-vdW-DF2": [0.76, 0.76, 9.4, 10.7, 11.6], "r²SCAN+rVV10": [1.09, 1.09, 5.9, 7.8, 9.1], "optB88-vdW": [0.63, 0.63, 10.8, 11.9, 12.6], "RPBE": [0.1, 0.1, 13.0, 13.1, 13.1], "log10_prefactor": 17.4}, {"step": "2 CH* → C2H2*", "times": "1/2", "rev-vdW-DF2": [-1.77, 0.31, 10.4, 11.0, 11.3], "r²SCAN+rVV10": [-1.72, 0.69, 6.4, 7.6, 8.5], "optB88-vdW": [-1.86, 0.16, 12.0, 12.3, 12.4], "RPBE": [-1.93, 0.04, 13.0, 13.1, 13.1], "bonds_at_the_saddle": "C–C 2.70 Å", "log10_prefactor": 13.7}, {"step": "C2H2* → C2H2(g)", "times": "5/2", "rev-vdW-DF2": [2.49, 2.49, -8.4, -3.9, -0.8], "r²SCAN+rVV10": [2.83, 2.83, -12.0, -6.9, -3.3], "optB88-vdW": [2.39, 2.39, -7.4, -3.1, 0.0], "RPBE": [1.85, 1.85, -1.5, 1.7, 4.0], "log10_prefactor": 18.0}, {"step": "2 H* → H2*", "times": "7/2", "rev-vdW-DF2": [0.66, 1.22, 1.5, 3.9, 5.5], "r²SCAN+rVV10": [0.96, 1.37, -0.1, 2.6, 4.4], "optB88-vdW": [0.55, 1.17, 2.0, 4.3, 5.9], "RPBE": [0.55, 1.21, 1.6, 3.9, 5.6], "bonds_at_the_saddle": "H–H 0.77 Å", "log10_prefactor": 14.6}, {"step": "H2* → H2(g)", "times": "7/2", "rev-vdW-DF2": [0.05, 0.05, 11.2, 11.2, 11.1], "r²SCAN+rVV10": [0.04, 0.04, 11.3, 11.3, 11.2], "optB88-vdW": [0.06, 0.06, 11.1, 11.1, 11.0], "RPBE": [-0.01, 0.0, 11.9, 11.7, 11.6], "log10_prefactor": 11.6}]}, {"dose": "Si2Cl6", "sum": "3/2 Si2Cl6(g) → 2 SiCl2(g) + 5 Cl* + Si*", "steps": [{"step": "Si2Cl6(g) → Si2Cl6*", "times": "3/2", "rev-vdW-DF2": [-0.49, 0.0, 4.7, 4.5, 4.1], "r²SCAN+rVV10": [-0.51, 0.0, 4.7, 4.7, 4.3], "optB88-vdW": [-0.65, 0.0, 4.7, 4.7, 4.6], "RPBE": [0.37, 0.37, -4.0, -3.1, -2.4]}, {"step": "Si2Cl6* → SiCl2SiCl3* + Cl*", "times": "3/2", "rev-vdW-DF2": [-0.92, 0.85, 3.6, 5.2, 6.3], "r²SCAN+rVV10": [-1.08, 0.83, 3.7, 5.3, 6.3], "optB88-vdW": [-0.78, 0.93, 2.7, 4.4, 5.6], "RPBE": [-0.27, 1.33, -1.6, 0.9, 2.6], "bonds_at_the_saddle": "Si–Cl 2.25 Å", "log10_prefactor": 12.6}, {"step": "SiCl2SiCl3* → SiCl3* + SiCl2*", "times": "3/2", "rev-vdW-DF2": [-0.72, 0.52, 7.0, 7.9, 8.6], "r²SCAN+rVV10": [-0.92, 0.54, 6.8, 7.7, 8.4], "optB88-vdW": [-0.6, 0.58, 6.3, 7.4, 8.1], "RPBE": [-0.63, 0.63, 5.7, 6.9, 7.7], "bonds_at_the_saddle": "Si–Si 2.83 Å", "log10_prefactor": 12.5}, {"step": "SiCl3* → SiCl2* + Cl*", "times": "3/2", "rev-vdW-DF2": [0.09, 0.36, 9.0, 9.6, 10.1], "r²SCAN+rVV10": [-0.09, 0.31, 9.5, 10.1, 10.5], "optB88-vdW": [0.15, 0.39, 8.6, 9.3, 9.8], "RPBE": [0.08, 0.38, 8.8, 9.5, 10.0], "bonds_at_the_saddle": "Cl–Si 2.86 Å", "log10_prefactor": 12.8}, {"step": "SiCl2* → SiCl* + Cl*", "rev-vdW-DF2": [0.04, 0.71, 5.3, 6.7, 7.6], "r²SCAN+rVV10": [-0.22, 0.8, 4.4, 5.9, 6.9], "optB88-vdW": [0.2, 0.73, 5.2, 6.5, 7.5], "RPBE": [-0.05, 0.77, 4.8, 6.2, 7.2], "bonds_at_the_saddle": "Si–Cl 2.74 Å", "log10_prefactor": 12.9}, {"step": "SiCl2* → SiCl2(g)", "times": "2", "rev-vdW-DF2": [2.25, 2.25, -6.1, -2.1, 0.6], "r²SCAN+rVV10": [2.75, 2.75, -11.4, -6.5, -3.1], "optB88-vdW": [2.19, 2.19, -5.4, -1.5, 1.1], "RPBE": [1.6, 1.6, 0.9, 3.6, 5.5], "log10_prefactor": 17.7}, {"step": "SiCl* → Cl* + Si*", "rev-vdW-DF2": [0.26, 0.64, 6.3, 7.5, 8.3], "r²SCAN+rVV10": [0.38, 0.96, 2.9, 4.7, 6.0], "optB88-vdW": [0.25, 0.52, 7.6, 8.6, 9.2], "RPBE": [0.49, 0.93, 3.3, 5.0, 6.2], "bonds_at_the_saddle": "Si–Cl 3.12 Å", "log10_prefactor": 13.2}]}, {"dose": "H2", "sum": "Co(CH3CH(CH3)NCHCNCH(CH3)CH3)* + 7/2 H2(g) + 5 Cl* + Si* + N* → CoSi(s) + CH3CN(g) + C2H4(g) + 2 C2H2(g) + 5 HCl(g) + 2 NH3(g)", "steps": [{"step": "H2(g) → H2*", "times": "7/2", "rev-vdW-DF2": [-0.05, 0.0, 5.8, 5.7, 5.7], "r²SCAN+rVV10": [-0.04, 0.0, 5.8, 5.7, 5.7], "optB88-vdW": [-0.06, 0.0, 5.8, 5.7, 5.7], "RPBE": [0.01, 0.01, 5.8, 5.7, 5.7]}, {"step": "H2* → 2 H*", "times": "7/2", "rev-vdW-DF2": [-0.66, 0.56, 5.0, 6.0, 6.7], "r²SCAN+rVV10": [-0.96, 0.4, 6.6, 7.4, 7.9], "optB88-vdW": [-0.55, 0.62, 4.4, 5.5, 6.3], "RPBE": [-0.55, 0.66, 4.0, 5.1, 6.0], "bonds_at_the_saddle": "H–H 0.77 Å", "log10_prefactor": 10.9}, {"step": "Co(CH3CH(CH3)NCHCNCH(CH3)CH3)* + H* → Co(iPr-dad)*", "rev-vdW-DF2": [0.28, 1.28, -0.5, 1.9, 3.6], "r²SCAN+rVV10": [0.48, 1.38, -1.5, 1.0, 2.8], "optB88-vdW": [0.11, 1.29, -0.5, 1.9, 3.5], "RPBE": [0.34, 1.32, -0.9, 1.5, 3.3], "bonds_at_the_saddle": "C–H 1.52 Å", "log10_prefactor": 13.2}, {"step": "Co(iPr-dad)* → Co* + iPr-dad*", "note": "Its top is the highest of several saddles.", "rev-vdW-DF2": [0.09, 1.36, -1.6, 0.9, 2.6], "r²SCAN+rVV10": [-0.29, 1.67, -4.9, -1.8, 0.4], "optB88-vdW": [0.16, 1.29, -0.9, 1.5, 3.2], "RPBE": [0.28, 1.31, -1.0, 1.4, 3.1], "bonds_at_the_saddle": "Co–N 2.06 Å", "log10_prefactor": 12.9}, {"step": "iPr-dad* → CH3CH(CH3)NCHCNCH(CH3)CH3* + H*", "values": "as above"}, {"step": "CH3CH(CH3)NCHCNCH(CH3)CH3* → CH3CH(CH3)NCHC* + CH3CH(CH3)N*", "values": "as above"}, {"step": "CH3CH(CH3)NCHC* → CH3C(CH3)NCHC* + H*", "values": "as above"}, {"step": "CH3C(CH3)NCHC* → CH3C(CH2)NCHC* + H*", "values": "as above"}, {"step": "CH3C(CH2)NCHC* → CH3C(CH)NCHC* + H*", "values": "as above"}, {"step": "CH3C(CH)NCHC* → CH3C(CH)N* + CHC*", "values": "as above"}, {"step": "CH3CH(CH3)N* → CH3C(CH3)N* + H*", "values": "as above"}, {"step": "CH3C(CH3)N* → CH3C(CH2)N* + H*", "values": "as above"}, {"step": "CH3C(CH2)N* → CH3CN* + CH2*", "values": "as above"}, {"step": "CH3C(CH)N* → CH2C(CH)N* + H*", "values": "as above"}, {"step": "CH2C(CH)N* → CHC(CH)N* + H*", "values": "as above"}, {"step": "CHC(CH)N* → CHCCH* + N*", "values": "as above"}, {"step": "CHCCH* → CHC* + CH*", "values": "as above"}, {"step": "CH3CN* → CH3CN(g)", "values": "as above"}, {"step": "CHC* + H* → C2H2*", "times": "2", "values": "as above"}, {"step": "C2H2* → C2H2(g)", "times": "2", "values": "as above"}, {"step": "CH* + H* → CH2*", "rev-vdW-DF2": [-0.75, 0.92, 3.8, 5.5, 6.7], "r²SCAN+rVV10": [-0.64, 1.17, 1.2, 3.3, 4.8], "optB88-vdW": [-0.84, 0.83, 4.8, 6.3, 7.3], "RPBE": [-0.86, 0.82, 4.9, 6.4, 7.4], "bonds_at_the_saddle": "C–H 1.86 Å", "log10_prefactor": 13.6}, {"step": "2 CH2* → C2H4*", "values": "as above"}, {"step": "C2H4* → C2H4(g)", "values": "as above"}, {"step": "Cl* + H* → HCl*", "times": "5", "rev-vdW-DF2": [1.07, 1.29, 0.7, 3.0, 4.7], "r²SCAN+rVV10": [1.38, 1.6, -2.5, 0.3, 2.4], "optB88-vdW": [1.01, 1.28, 0.9, 3.1, 4.8], "RPBE": [0.81, 1.18, 1.9, 4.0, 5.5], "bonds_at_the_saddle": "Cl–H 1.49 Å", "log10_prefactor": 14.4}, {"step": "HCl* → HCl(g)", "times": "5", "rev-vdW-DF2": [0.22, 0.22, 12.0, 12.2, 12.4], "r²SCAN+rVV10": [0.22, 0.22, 12.0, 12.3, 12.4], "optB88-vdW": [0.25, 0.25, 11.6, 12.0, 12.2], "RPBE": [0.0, 0.0, 13.0, 13.1, 13.1], "log10_prefactor": 14.2}, {"step": "H* + N* → NH*", "times": "2", "rev-vdW-DF2": [-0.59, 1.11, 1.6, 3.6, 5.0], "r²SCAN+rVV10": [-0.35, 1.5, -2.6, 0.2, 2.1], "optB88-vdW": [-0.64, 1.06, 2.2, 4.1, 5.5], "RPBE": [-0.84, 0.85, 4.4, 5.9, 7.0], "bonds_at_the_saddle": "N–H 1.61 Å", "log10_prefactor": 13.4}, {"step": "NH* + H* → NH2*", "times": "2", "rev-vdW-DF2": [-0.8, 0.71, 6.1, 7.4, 8.3], "r²SCAN+rVV10": [-0.98, 0.63, 7.0, 8.1, 8.9], "optB88-vdW": [-0.75, 0.76, 5.6, 7.0, 7.9], "RPBE": [-0.8, 0.73, 6.0, 7.3, 8.2], "bonds_at_the_saddle": "N–H 1.63 Å", "log10_prefactor": 13.7}, {"step": "NH2* + H* → NH3*", "times": "2", "rev-vdW-DF2": [0.34, 1.28, 1.5, 3.7, 5.4], "r²SCAN+rVV10": [0.49, 1.49, -0.8, 1.9, 3.8], "optB88-vdW": [0.32, 1.29, 1.4, 3.7, 5.3], "RPBE": [0.21, 1.23, 2.1, 4.2, 5.8], "bonds_at_the_saddle": "N–H 1.48 Å", "log10_prefactor": 15.0}, {"step": "NH3* → NH3(g)", "times": "2", "rev-vdW-DF2": [0.87, 0.87, 7.2, 8.6, 9.6], "r²SCAN+rVV10": [1.08, 1.08, 5.0, 6.8, 8.0], "optB88-vdW": [0.84, 0.84, 7.6, 8.9, 9.8], "RPBE": [0.47, 0.47, 11.5, 12.1, 12.6], "log10_prefactor": 16.3}, {"step": "Co* → Co(s)", "reaction_energy_eV": {"rev-vdW-DF2": 0.24, "r²SCAN+rVV10": 0.29, "optB88-vdW": 0.21, "RPBE": 0.38}}, {"step": "Co(s) + Si* → CoSi(s)", "reaction_energy_eV": {"rev-vdW-DF2": -1.12, "r²SCAN+rVV10": -0.89, "optB88-vdW": -1.07, "RPBE": -0.95}}]}]}, "competing_reactions": {"fastest_steps_of_each_reactant_and_ligand": {"Co(iPr-dad)2*": [{"step": "Co(iPr-dad)2* → Co(iPr-dad)* + iPr-dad*", "values": "as above"}, {"step": "Co(iPr-dad)2* → Co(iPr-dad)2(g)", "rev-vdW-DF2": [1.5, 1.5, 5.4, 8.0, 9.7], "r²SCAN+rVV10": [1.44, 1.44, 6.0, 8.5, 10.2], "optB88-vdW": [1.7, 1.7, 3.2, 6.2, 8.2], "RPBE": [-0.4, 0.0, 13.0, 13.1, 13.1], "log10_prefactor": 21.2}, {"step": "Co(iPr-dad)2* → Co(CH3CH(CH3)NCHCNCH(CH3)CH3)(iPr-dad)* + H*", "rev-vdW-DF2": [-2.63, 0.79, 6.0, 7.2, 8.1], "r²SCAN+rVV10": [-2.79, 0.85, 5.4, 6.7, 7.6], "optB88-vdW": [-2.33, 0.92, 4.7, 6.1, 7.1], "RPBE": [-1.15, 0.95, 4.4, 5.8, 6.9], "bonds_at_the_saddle": "C–H 1.47 Å", "log10_prefactor": 14.2}], "Si2Cl6*": [{"step": "Si2Cl6* → Si2Cl6(g)", "rev-vdW-DF2": [0.49, 0.49, 12.5, 13.1, 13.1], "r²SCAN+rVV10": [0.51, 0.51, 12.3, 13.0, 13.1], "optB88-vdW": [0.65, 0.65, 10.8, 11.8, 12.5], "RPBE": [-0.37, 0.0, 13.0, 13.1, 13.1], "log10_prefactor": 17.4}, {"step": "Si2Cl6* → SiCl2SiCl3* + Cl*", "values": "as above"}, {"step": "Si2Cl6* → 2 SiCl3*", "note": "Its top isn't a converged saddle, but is held where a learned potential's was.", "rev-vdW-DF2": [-1.73, -3.5, -0.6, 1.4], "r²SCAN+rVV10": [-1.92, 1.8, -5.9, -2.6, -0.3], "optB88-vdW": [-1.53, 1.61, -3.9, -1.0, 1.1], "RPBE": [-0.98, 2.08, -8.9, -5.0, -2.4], "log10_prefactor": 13.2}], "H2*": [{"step": "H2* → H2(g)", "values": "as above"}, {"step": "H2* → 2 H*", "values": "as above"}], "iPr-dad*": [{"step": "iPr-dad* → CH3CH(CH3)NCHCNCH(CH3)CH3* + H*", "values": "as above"}, {"step": "iPr-dad* → 2 CH3CH(CH3)NCH*", "rev-vdW-DF2": [-0.09, 0.94, 4.2, 5.9, 7.0], "r²SCAN+rVV10": [-0.11, 0.94, 4.3, 5.9, 7.1], "optB88-vdW": [-0.06, 1.02, 3.4, 5.2, 6.4], "RPBE": [-0.63, 0.78, 6.0, 7.3, 8.2], "bonds_at_the_saddle": "C–C 1.95 Å", "log10_prefactor": 14.1}, {"step": "iPr-dad* → iPr-dad(g)", "rev-vdW-DF2": [2.54, 2.54, -5.6, -1.1, 2.1], "r²SCAN+rVV10": [3.06, 3.06, -11.1, -5.6, -1.8], "optB88-vdW": [2.55, 2.55, -5.6, -1.1, 2.1], "RPBE": [0.26, 0.26, 13.0, 13.1, 13.1], "log10_prefactor": 21.3}]}, "the_precursor_alone": {"about": "One dose and purge of the precursor on the clean face at 400 °C, in rev-vdW-DF2's simulation.", "gases_given_off_less_taken_up_per_nm2": {"H2(g)": 4.7, "C2H2(g)": 2.3, "Co(iPr-dad)2(g)": -1.4, "CH3CN(g)": 1.4, "CH3CCH(g)": 0.68, "C2H4(g)": 0.67, "HCN(g)": 0.0071}, "left_on_each_nm2": {"Si*": 4.8, "Co(CH3CH(CH3)NCHCNCH(CH3)CH3)*": 1.4, "N*": 1.4, "C2*": 0.17}, "one_of_its_routes": "Co(iPr-dad)2(g) → Co(CH3CH(CH3)NCHCNCH(CH3)CH3)* + CH3CCH(g) + CH3CN(g) + 1/2 C2H4(g) + C2H2(g) + 3 H2(g) + N*", "steps": [{"step": "Co(iPr-dad)2(g) → Co(iPr-dad)2*", "values": "as above"}, {"step": "Co(iPr-dad)2* → Co(iPr-dad)* + iPr-dad*", "values": "as above"}, {"step": "Co(iPr-dad)* → Co(CH3CH(CH3)NCHCNCH(CH3)CH3)* + H*", "values": "as above"}, {"step": "iPr-dad* → CH3CH(CH3)NCHCNCH(CH3)CH3* + H*", "values": "as above"}, {"step": "CH3CH(CH3)NCHCNCH(CH3)CH3* → CH3CH(CH3)NCHC* + CH3CH(CH3)N*", "values": "as above"}, {"step": "CH3CH(CH3)NCHC* → CH3C(CH3)NCHC* + H*", "values": "as above"}, {"step": "CH3C(CH3)NCHC* → CH3C(CH2)NCHC* + H*", "values": "as above"}, {"step": "CH3C(CH2)NCHC* → CH3C(CH)NCHC* + H*", "values": "as above"}, {"step": "CH3C(CH)NCHC* → CH3C(CH)N* + CHC*", "values": "as above"}, {"step": "CH3CH(CH3)N* → CH3C(CH3)N* + H*", "values": "as above"}, {"step": "CH3C(CH3)N* → CH3C(CH2)N* + H*", "values": "as above"}, {"step": "CH3C(CH2)N* → CH3CN* + CH2*", "values": "as above"}, {"step": "CH3C(CH)N* → CH2C(CH)N* + H*", "values": "as above"}, {"step": "CH2C(CH)N* → CHC(CH)N* + H*", "values": "as above"}, {"step": "CHC(CH)N* → CHCCH* + N*", "values": "as above"}, {"step": "CHCCH* + H* → CH2CCH*", "rev-vdW-DF2": [-0.45, 0.89, 3.3, 4.9, 6.0], "r²SCAN+rVV10": [-0.26, 1.1, 1.0, 3.0, 4.4], "optB88-vdW": [-0.5, 0.96, 2.5, 4.2, 5.5], "RPBE": [-0.41, 0.96, 2.5, 4.3, 5.5], "bonds_at_the_saddle": "C–H 1.61 Å", "log10_prefactor": 12.7}, {"step": "CH2CCH* + H* → CH3CCH*", "rev-vdW-DF2": [-0.61, 0.85, 4.8, 6.3, 7.4], "r²SCAN+rVV10": [-0.57, 0.95, 3.7, 5.5, 6.7], "optB88-vdW": [-0.66, 0.81, 5.1, 6.6, 7.7], "RPBE": [-0.72, 0.86, 4.7, 6.2, 7.4], "bonds_at_the_saddle": "C–H 1.94 Å", "log10_prefactor": 13.8}, {"step": "CH3CCH* → CH3CCH(g)", "rev-vdW-DF2": [2.36, 2.36, -6.4, -2.2, 0.7], "r²SCAN+rVV10": [2.69, 2.69, -9.9, -5.1, -1.7], "optB88-vdW": [2.28, 2.28, -5.6, -1.5, 1.4], "RPBE": [1.51, 1.51, 2.7, 5.3, 7.1], "log10_prefactor": 18.6}, {"step": "CH3CN* → CH3CN(g)", "values": "as above"}, {"step": "CHC* + H* → C2H2*", "values": "as above"}, {"step": "C2H2* → C2H2(g)", "values": "as above"}, {"step": "2 CH2* → C2H4*", "times": "1/2", "values": "as above"}, {"step": "C2H4* → C2H4(g)", "times": "1/2", "values": "as above"}, {"step": "2 H* → H2*", "times": "3", "values": "as above"}, {"step": "H2* → H2(g)", "times": "3", "values": "as above"}]}, "by_thermodynamics": {"about": "Each reactant's most favourable overall reaction by itself or with the film, whatever its rate, among the calculated solids and this network's gases, by rev-vdW-DF2's free energy at 300 °C.", "Co(iPr-dad)2": {"reaction": "20 CoSi2(s) + Co(iPr-dad)2(g) → Si3N4(s) + 21 CoSi(s) + 16 SiC(s) + 16 H2(g)", "electronic energy, and free energy at 200, 300 and 400 °C with each gas at 1 bar, in eV": {"rev-vdW-DF2": [-11.23, -21.73, -23.21, -24.68], "r²SCAN+rVV10": [-10.96, -21.47, -22.94, -24.41], "optB88-vdW": [-12.04, -22.54, -24.02, -25.49], "RPBE": [-5.83, -16.33, -17.81, -19.28]}, "agreement": "The functionals agree on the sign at 300 °C, where they differ by up to 6.21 eV, or 28% of its mean size."}, "Si2Cl6": {"reaction": "Si2Cl6(g) → 1/2 Si(s) + 3/2 SiCl4(g)", "electronic energy, and free energy at 200, 300 and 400 °C with each gas at 1 bar, in eV": {"rev-vdW-DF2": [-0.11, -0.37, -0.41, -0.46], "r²SCAN+rVV10": [-0.16, -0.42, -0.46, -0.51], "optB88-vdW": [-0.07, -0.33, -0.38, -0.42], "RPBE": [-0.11, -0.38, -0.42, -0.47]}, "agreement": "The functionals agree on the sign at 300 °C, where they differ by up to 0.08 eV, or 19% of its mean size."}, "H2": "none"}, "decomposition_in_the_gas": {"method": "Single points in Gaussian bases in our DFT code, on PBE0-D3(BJ) structures, for the single steps that a search with the learned potential OrbMol-v2 found likeliest. Saddles have transition-state theory's rates, and bonds that break without one a ceiling, from rejoining at every collision. The rates are for 10 Pa of the vapour in 100 Pa of N2, and are forward ones alone, so less is lost where the products rejoin. Surfaces, chains and routes of several steps aren't counted, and can be far faster. Against 5 measured rates of silanes' and aluminium alkyls' eliminations at high pressure, the rates were off by a mean factor of 18.1 in ωB97M-V, 19.8 in PBE0-D3(BJ) and 86.0 in r²SCAN-D4. As free-energy barriers, in ωB97M-V, 8 differences between them of over 0.2 eV (0.68 on average) were 29% off, and 100% had the right sign. So ωB97M-V missed our pass mark (tenfold, with differences under 50% off and 85% right in sign). No transition metal's rate was checked, nor the slowing at low pressure. These rates aren't in the simulation.", "Co(iPr-dad)2": {"fastest_at_400_°C": "Co(iPr-dad)2 → Co(CH3CH(CH3)NCHCHNCHCH3)(iPr-dad) + CH3", "doubts": ["The total lacks Co(iPr-dad)2 → Co(CH3CH(CH3)NCHCHNH)(iPr-dad) + CH3CHCH2, which has no rate but may be faster."], "log10 of a ceiling on the calculated channels' forward rate per second at 200, 300 and 400 °C": {"ωB97M-V": [-4.6, -0.4, 2.6], "PBE0-D3(BJ)": [-3.8, 0.3, 3.2], "r²SCAN-D4": [-2.3, 1.6, 4.3], "ωB97M(2)": [-4.8, -0.5, 2.5]}}, "Si2Cl6": {"fastest_at_400_°C": "Si2Cl6 → SiCl4 + SiCl2", "log10 of the calculated channels' forward rate per second at 200, 300 and 400 °C": {"ωB97M-V": [-7.2, -3.5, -1.0], "PBE0-D3(BJ)": [-7.7, -3.9, -1.3], "r²SCAN-D4": [-7.7, -4.0, -1.3], "ωB97M(2)": [-8.3, -4.4, -1.7], "CCSD(T)": [-8.8, -4.8, -2.1]}}, "H2": {"fastest_at_400_°C": "H2 → 2 H", "log10 of a ceiling on the calculated channels' forward rate per second at 200, 300 and 400 °C": {"ωB97M-V": [-39.8, -31.6, -25.8], "PBE0-D3(BJ)": [-38.0, -30.1, -24.5], "r²SCAN-D4": [-39.4, -31.3, -25.6], "ωB97M(2)": [-39.8, -31.6, -25.8], "CCSD(T)": [-40.2, -31.9, -26.1]}}}}, "simulated_growth": {"about": "Simulated every 25 °C. Growth is the metal's atoms a nm² in the last cycle, and counts from 0.15. It's unlimited, as in chemical vapour deposition, if it's over 30 or if a dose of the precursor by itself still deposits over a quarter as much after 200 to 1,900 s of it, on the shared steps, which lack any traps or routes that this cycle's add. That deposit may then still be changing, by tenfold or more. What one reactant deposits otherwise is named at about that share, and etching is a net loss of the metal. Such rates assume an endless supply of gas. Self-limited growth needn't be saturated, since the cycle may clear the residues that stop a reactant by itself. A window is where growth is self-limited, the metal's share of the deposit is within 9 at.% of the film's, the precursor doesn't go on depositing with its residues, and no foreign solid is named. One is named only if it's favoured at the end of every dose (in unlimited growth, of the precursor's), among the elements and the incomplete set of compounds, nearly all binary, that were calculated. The face also has to hold over one atom a nm² of each of its foreign elements, even if only in whole ligands, so a solid may be favoured within a window too. Of several, the one that gains most for each of its atoms is named, though another may be more stable. All four functionals put every checked deposition from a halide, a carbonyl or RuO4 too far uphill, by about half of its enthalpy's mean size, so a lack of growth, or etching, may be false even where they agree.", "doubt": "Any metal from the precursor by itself grows at this compound face's rates, though it would soon cover the face, so such growth may be false. The precursor's carbon has no sink in the model's main runs, so any that stays shuts the face, and limits the growth by assumption. A lack of deposition by the precursor alone, or a window's upper end, is therefore no sign that it's stable. In the other limit, if its carbon can also become graphite with no barrier, which may be too easy, the precursor alone still stops up to 650 °C in rev-vdW-DF2. Other residues, or fragments that don't reach bare C, can still shut the face, so that is no sign of stability either. ", "rev-vdW-DF2": {"outcomes": {"50 to 75 °C": "no growth of CoSi2, with solid C favoured", "100 °C": "no growth of CoSi2", "125 to 175 °C": "no growth of CoSi2, with solid C favoured", "200 to 450 °C": "no growth of CoSi2, with solid Si3N4 favoured", "475 to 575 °C": "self-limited growth, off the film's composition, with solid C favoured", "600 to 650 °C": "self-limited growth, off the film's composition"}, "°C": [100, 150, 200, 250, 300, 350, 400], "Co in a cycle": [0, 0, 0, 0, 0, 0, 0.025], "Si in a cycle": [0, 0, 0, 0, 0, 0, 0.025], "Co from the precursor alone, with no sink for its carbon": [0, 0, 0, 0, 0, 0, 0], "Co from the precursor alone, if its residues can form solids, and its carbon graphite, with no barrier": [0, 0, 0, 0, 0, 0, 0], "C left in broken ligands by its first dose": [13, 15, 15, 14, 11, 11, 12], "at_400_°C_where_the_cycles_give_no_growth": {"left_on_each_nm2": {"Si*": 7.1, "Co(CH3CH(CH3)NCHCNCH(CH3)CH3)*": 1.6, "N*": 0.85}}}, "r²SCAN+rVV10": {"outcomes": {"50 °C": "no growth of CoSi2", "75 to 150 °C": "no growth of CoSi2, with solid C favoured", "175 to 650 °C": "no growth of CoSi2, with solid Si3N4 favoured"}, "°C": [100, 150, 200, 250, 300, 350, 400], "Co in a cycle": [0, 0, 0, 0, 0, 0, 0], "Si in a cycle": [0, 0, 0, 0, 0, 0.0079, 0.01], "Co from the precursor alone, with no sink for its carbon": [0, 0, 0, 0, 0, 0, 0], "Co from the precursor alone, if its residues can form solids, and its carbon graphite, with no barrier": [0, 0, 0, 0, 0, 0, 0], "C left in broken ligands by its first dose": [13, 13, 15, 14, 12, 12, 12], "at_400_°C_where_the_cycles_give_no_growth": {"left_on_each_nm2": {"Si*": 9.1, "Co(CH3CH(CH3)NCHCNCH(CH3)CH3)*": 1.6, "N*": 1.4}, "most_limiting_step": "Co(iPr-dad)* → Co* + iPr-dad*, in the dose and purge of H2. Its barrier on the bare face is 1.67 eV. Made ten times faster both ways, it raises the growth a few cycles later from 9.1e-05 to 0.00065, the most of 1 tried that pile up no residue. Over the last 20 of 200 more cycles the mean growth is 0.00064 with that haste, and 8.5e-05 without. It makes a bare adatom, which real growth may not need."}}, "optB88-vdW": {"outcomes": {"50 to 75 °C": "no growth of CoSi2", "100 to 150 °C": "no growth of CoSi2, with solid C favoured", "175 to 400 °C": "no growth of CoSi2, with solid Si3N4 favoured", "425 to 500 °C": "self-limited growth, off the film's composition, with solid Si3N4 favoured", "525 to 575 °C": "self-limited growth, off the film's composition", "600 to 650 °C": "unlimited growth, off the film's composition, with solid C favoured"}, "°C": [100, 150, 200, 250, 300, 350, 400], "Co in a cycle": [0, 0, 0, 0, 0.015, 0.033, 0.15], "Si in a cycle": [0, 0.0053, 0.011, 0.018, 0.046, 0.076, 0.15], "Co from the precursor alone, with no sink for its carbon": [0, 0, 0, 0, 0, 0, 0], "Co from the precursor alone, if its residues can form solids, and its carbon graphite, with no barrier": [0, 0, 0, 0, 0, 0, 0], "still_changing_in_the_last_cycle": "250 to 350 °C", "earlier_cycles_that_did_grow_where_the_last_doesn't,_if_ten_or_more": {"375 °C": 17, "400 °C": 45}, "C left in broken ligands by its first dose": [12, 14, 15, 14, 13, 9.8, 12], "at_400_°C_where_the_cycles_give_no_growth": {"left_on_each_nm2": {"N*": 10, "Si*": 0.83, "Co(CH3CH(CH3)NCHCNCH(CH3)CH3)*": 0.26}, "most_limiting_step": "H* + N* → NH*, in the dose and purge of H2. Its barrier on the bare face is 1.06 eV. Made ten times faster both ways, it raises the growth a few cycles later from 0.15 to 0.4, the most of 37 tried that pile up no residue. Over the last 20 of 200 more cycles the mean growth is 0.46 with that haste, and 0.15 without."}}, "RPBE": {"outcomes": {"50 to 650 °C": "no growth of CoSi2"}, "°C": [100, 150, 200, 250, 300, 350, 400], "Co in a cycle": [0, 0, 0, 0, 0, 0, 0], "Si in a cycle": [0, 0, 0, 0, 0, 0, 0], "Co from the precursor alone, with no sink for its carbon": [0, 0, 0, 0, 0, 0, 0], "Co from the precursor alone, if its residues can form solids, and its carbon graphite, with no barrier": [0, 0, 0, 0, 0, 0, 0], "C left in broken ligands by its first dose": [0, 0, 0, 0, 0, 0, 0], "at_400_°C_where_the_cycles_give_no_growth": {"left_on_each_nm2": {"Si*": 7.3}}}, "rev-vdW-DF2, if every adsorbate crowds every other": {"50 to 100 °C": "no growth of CoSi2", "125 to 200 °C": "no growth of CoSi2, with solid C favoured", "225 to 425 °C": "no growth of CoSi2, with solid Si3N4 favoured", "450 to 475 °C": "no growth of CoSi2, with solid C favoured", "500 to 650 °C": "no growth of CoSi2"}, "rev-vdW-DF2, if a metal atom can join or leave the film with one halogen, as at a kink": {"50 to 75 °C": "no growth of CoSi2, with solid C favoured", "100 °C": "no growth of CoSi2", "125 to 175 °C": "no growth of CoSi2, with solid C favoured", "200 to 450 °C": "no growth of CoSi2, with solid Si3N4 favoured", "475 to 575 °C": "self-limited growth, off the film's composition, with solid C favoured", "600 to 650 °C": "self-limited growth, off the film's composition"}}, "one_simulated_cycle": {"about": "Cycle 55 of rev-vdW-DF2's simulation at 475 °C, on each nm². Only the largest amounts are given.", "doses": [{"dose": "Co(iPr-dad)2", "gases_given_off_less_taken_up": {"H2(g)": 0.92, "C2H2(g)": 0.64, "CH3CN(g)": 0.24, "Co(iPr-dad)2(g)": -0.24, "C2H4(g)": 0.05, "HCN(g)": 0.0098}, "left_after_its_purge": {"Co(CH3CH(CH3)NCHCNCH(CH3)CH3)*": 1.6, "N*": 0.81, "Co*": 0.24}, "change_in_solids": {}}, {"dose": "Si2Cl6", "gases_given_off_less_taken_up": {"SiCl2(g)": 0.4, "Si2Cl6(g)": -0.32}, "left_after_its_purge": {"Co(CH3CH(CH3)NCHCNCH(CH3)CH3)*": 1.6, "Cl*": 1.1, "N*": 0.8, "Si*": 0.082, "Co*": 0.066}, "change_in_solids": {"CoSi(s)": 0.17}}, {"dose": "H2", "gases_given_off_less_taken_up": {"HCl(g)": 1.1, "H2(g)": -0.74, "NH3(g)": 0.45, "C2H2(g)": 0.44, "CH3CN(g)": 0.24, "C2H4(g)": 0.14, "CH3CCH(g)": 0.086}, "left_after_its_purge": {"Co(CH3CH(CH3)NCHCNCH(CH3)CH3)*": 1.4, "N*": 0.59, "Co*": 0.24}, "change_in_solids": {"CoSi(s)": 0.07}}]}, "simulated_window_up_to_400_°C": {"rev-vdW-DF2": "none", "r²SCAN+rVV10": "none", "optB88-vdW": "none", "RPBE": "none", "agreement": "No functional has one.", "rev-vdW-DF2, if every adsorbate crowds every other": "none", "rev-vdW-DF2, if the steps whose tops weren't found have no barrier": "none", "rev-vdW-DF2, if a metal atom can join or leave the film with one halogen, as at a kink": "none"}}